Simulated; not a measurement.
{"formula": "C4H2ClF6N3O", "space_group": "P-1", "property": "refractive index and optical absorption", "method": {"name": "r²SCAN+rVV10 by independent particles, moved to HSE06's gap, without excitons, local fields, phonons or spin–orbit coupling", "program": "dft", "known_error": "In our tests on three crystals of molecules or rare-gas atoms the refractive index was 6 to 9% too high, partly because their relaxed cells are denser than the measured ones."}, "notes": ["Local fields, which are strong in a molecule or a molecular ion, would lower the index most along its bonds, and can halve the birefringence, though they hardly changed a carbonate's.", "The onsets rest on HSE06's gap, which is too narrow in such crystals, and leave out excitons, which lower a real edge and so take back much of that error, or reverse it. In our two tests, that gap lay 0.3 and 0.4 eV above the measured edge of absorption.", "Coordinates of k are in the reciprocal axes of the conventional cell.", "The remaining notes are on the crystal's structure and ground state.", "In a crystal of molecules, the gap in r²SCAN+rVV10 was typically 35 to 45% narrower than by G₀W₀ in our tests."], "caution": "Some of these results are doubtful; see the notes after them.", "values": {"refractive_index_at_long_wavelengths": 1.62, "electronic_permittivity": 2.63, "refractive_index_at_589_nm": 1.66, "refractive_index_at_589_nm_by_polarisation": {"at 46° from a": 1.44, "at 8° from b": 1.64, "at 39° from c": 1.88}, "birefringence_at_long_wavelengths": 0.374, "birefringence_at_589_nm": 0.441, "abbe_number": 22, "onset_of_direct_absorption_at_1_per_μm_eV": 4.46, "onset_above_band_gap_eV": 0.0, "onset_of_direct_absorption_at_10_per_μm_eV": 4.46, "direct_absorption_at_589_nm_per_μm": 0, "efficiency_of_an_ideal_solar_cell_0.5_μm_thick_by_direct_absorption_percent": 0.0}, "structure": {"cell": {"a": 4.798, "b": 6.788, "c": 12.941, "alpha": 76.82, "beta": 78.3, "gamma": 83.53}, "sites": [["C", "2i", 0.1541, 0.1558, 0.0777], ["C", "2i", 0.2939, 0.202, 0.163], ["C", "2i", 0.3253, 0.0582, 0.6378], ["C", "2i", 0.3536, 0.2761, 0.6415], ["H", "2i", 0.0377, 0.8241, 0.5264], ["H", "2i", 0.4316, 0.7595, 0.7001], ["O", "2i", 0.1572, 0.8216, 0.5806], ["N", "2i", 0.1726, 0.0274, 0.573], ["N", "2i", 0.4042, 0.0553, 0.2254], ["N", "2i", 0.4552, 0.9049, 0.7036], ["Cl", "2i", 0.3099, 0.4547, 0.1606], ["F", "2i", 0.0906, 0.7291, 0.9304], ["F", "2i", 0.0957, 0.9617, 0.1005], ["F", "2i", 0.2275, 0.4015, 0.5664], ["F", "2i", 0.2301, 0.316, 0.7378], ["F", "2i", 0.3239, 0.195, 0.9804], ["F", "2i", 0.3729, 0.6803, 0.376]], "relaxed_in": "r²SCAN+rVV10", "starting_structure": "a measured one from the Crystallography Open Database"}, "ground_state": {"method": "r²SCAN+rVV10", "program": "dft", "energy_above_hull_meV_per_atom": 298, "magnetic_order": "none"}, "notes_on_the_results": {"notes": ["Every transition is moved up by 0.99 eV, which makes the least direct gap 4.46 eV, as in HSE06. That is also its band gap.", "The transition across r²SCAN+rVV10's least direct gap, at the zone-boundary point k = (0.5, 0, 0), is allowed: its Kane energy 2|p|²/m is 1.70 eV, as a mean over polarisations.", "Some polarisation reaches 1 per μm at 4.46 eV, but from 5.25 to 5.88 eV none does, and only at 5.95 eV do they all. The first polarisation lies at 41° from c and the last at 41° from a, 57° apart. In between, the strongest absorption falls back to 0.00 per μm, at 5.25 eV.", "Up to 11 eV, the mean ε₂, smoothed by 0.1 eV, has 6 peaks, of which the lowest in energy and the most prominent are 5.3 at 4.8 eV, 1.4 at 6.4 eV, 1.0 at 7.8 eV and 1.8 at 9.2 eV.", "A weaker band lies below the main absorption, and the onset at 1 per μm may be either's.", "The remaining notes are on the crystal's structure and ground state.", "The crystal's relaxation moved far from the starting structure.", "Its volume ends 11% smaller and its cell's a ends 7% shorter than in the measured structure from which it began. The calculation leaves out thermal and zero-point expansion."]}, "run_times": {"this_property": ["HSE06 single point with band energies (34 atoms, 16 k-points, bands at 7 k-points): 24 s on 16 vCPUs (AMD EPYC).", "r²SCAN+rVV10 single point with independent-particle optics (34 atoms, 48 k-points, 24-point k-mesh for the optics, 179 bands, k·p interpolation between the k-points): 30 s on 16 vCPUs (AMD EPYC).", "r²SCAN+rVV10 single point with independent-particle optics (34 atoms, 48 k-points, 1 k-point for the optics, 51 empty bands): 25 s on 16 vCPUs (AMD EPYC).", "Together these used 21 vCPU-minutes."]}}